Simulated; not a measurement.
{"subject": "Diffusion of one Cr adatom on Al(110)", "series": ["Adatoms on Al(110), in which the adatom changes", "Cr adatoms on metals' fcc (110) faces, in which the substrate's metal changes"], "substrate": "The cell has Al₈₄ and one adatom, in 11.28 × 11.97 Å at 90°, and is 24.0 Å high. It was cut from the fcc crystal (a = 3.990 Å in r²SCAN+rVV10), with close-packed rows along x, and its lowest 36 atoms are held. The clean slab was relaxed in each semilocal method, also from one random shake, which found nothing lower by over 0.02 eV. No other reconstruction was tried, whatever the real face does.", "method": {"r²SCAN+rVV10": "Plane-wave PAW in the DFT code, with a cutoff of 510 eV (the middle of a smooth one), 3 × 3 k-points centred on Γ, Gaussian smearing of 0.15 eV extrapolated to zero, and a dipole correction. Spin is collinear, with a free moment. Each site and saddle is converged to 0.03 eV/Å on DFT's own forces, and each saddle's DFT curvature along its path is negative or nearly zero, unless a doubt says otherwise. Forces had an SCF tolerance of 1e-6 eV an atom, which is looser than the default. Each energy had the default, and the program's search for lower electronic states.", "PBEsol": "Converged in the same way at its own lattice constant (+0.6%), with a cutoff of 420 eV. Its points began at r²SCAN+rVV10's, and it had no search of its own for other sites or paths.", "RPBE": "Converged in the same way at its own lattice constant (+1.9%), with a cutoff of 420 eV. Its points began at r²SCAN+rVV10's, and it had no search of its own for other sites or paths.", "search": "The learned potential PET-OMat-S v1.0.0, corrected to this case's 23 r²SCAN+rVV10 points, proposed the structures. From 7 unlike places it found 1 site and traced 2 paths between sites, and 2 exchanges with one surface atom, of which DFT followed the lowest if it came within about 0.6 eV of the hops. Every energy here is DFT's, but which sites a saddle joins, and the stability of each point in other directions, rest on that corrected potential.", "left_out": "The energies have no zero-point or thermal part, and no spin–orbit coupling. The cell is neutral, and the surface has no defects but those named."}, "known_errors": ["Against 87 measured barriers on flat faces, mostly of metals, r²SCAN+rVV10's median error is 26% (0.08 eV), more often too high than too low, which misses our mark of 20%. Between cases that share an adatom or a substrate and differ by over 0.1 eV, it has the right order in 169 of 186 pairs, with a mean error of 47% of the mean difference. The measurements have errors too, and those of different laboratories sometimes differ severalfold. On the 67 that all three have, the median errors are 25% in r²SCAN+rVV10, 26% in PBEsol and 19% in RPBE.", "Against 26 measured adsorption energies of metal atoms, nearly all on metals, r²SCAN+rVV10's median error is 26% (0.53 eV; always guessing the measured median gives 15%), and it binds too strongly in 21. That misses our mark of 10%.", "A harder search from other starts, begun on another potential, was made for 24 random cases of this sort. It changed none of 31 barriers by over 0.03 eV, and 2 more had a value in only one of the searches. Rearranged structures are only met by chance, and it met one over 0.1 eV below the usual search's lowest in 1 of those cases. In one its lowest site was 1.6 eV (20%) higher.", "In 15 random cases on flat metals, two more layers with a finer k-mesh and more vacuum changed barriers by a mean of 0.01 eV (2% of their mean size) and at most 0.03 eV, and adsorption energies by a mean of 0.04 eV (1% or less of their mean size) and at most 0.14 eV. In 1 case the larger cell gave no barrier. In one more the two cells' lowest sites were unlike structures, 2.8 eV apart.", "In 11 random cases on flat metals, a wider cell changed barriers by a mean of 0.01 eV (3% of their mean size) and at most 0.07 eV, and adsorption energies by a mean of 0.04 eV (1% of their mean size) and at most 0.11 eV. In one more the two cells' lowest sites were unlike structures, 1.1 eV apart."], "meanings": "An adsorption energy is from the clean slab and the free atom, and is negative where the atom binds. A barrier for hopping is the highest saddle on the lowest route that was found from the adatom's lowest site to a copy of it, less that site's energy. A structure counts as rearranged, and not as a site, if an atom of the slab has left its place, or if the adatom lies over 2 Å below where it would touch the slab from above (by covalent radii). In an exchange the adatom takes a surface atom's place, and that atom becomes the adatom. Its barrier also counts from the lowest site.", "doubts": ["Some of these results are doubtful; see the notes after them."], "energies_eV": {"barrier for hopping, in the easiest direction": {"r²SCAN+rVV10": 0.498, "PBEsol": 0.454, "RPBE": 0.465}, "barrier for hopping, in any other direction": {"r²SCAN+rVV10": 1.225, "PBEsol": 1.45, "RPBE": 1.16}, "barrier for exchange with a surface atom": {"r²SCAN+rVV10": 0.306, "PBEsol": 0.242, "RPBE": 0.268}, "adsorption energy": {"r²SCAN+rVV10": -2.908, "PBEsol": -3.306, "RPBE": -2.658}, "adsorption energy in the rearranged structure": {"r²SCAN+rVV10": -3.581}}, "agreement_between_methods": ["The barrier for hopping spans 0.044 eV among these 3 methods, or 9% of their mean size.", "The adsorption energy spans 0.648 eV among these 3 methods, or 22% of their mean size.", "Of the easiest hop and exchange, exchange is lower in r²SCAN+rVV10, PBEsol and RPBE.", "They agree on the sign of each energy that more than one of them gives."], "rates_per_second": {"about": "At 25, 100, 250 and 400 °C, for crossing one copy of that saddle from the site that its barrier counts from, by transition-state theory with no tunnelling or recrossing. Every method takes r²SCAN+rVV10's prefactors, which treat the adatom alone, on a held slab, as a quantum harmonic oscillator. The prefactors haven't been checked against measurements, and an error of 0.1 eV in a barrier changes a rate 49-fold at 25 °C and 5.6-fold at 400 °C.", "hopping, in the easiest direction": {"prefactor": "3.4e12, 3.3e12, 3.3e12, 3.3e12 (from vibrations of 3.5, 4.8 and 4.9 THz at the site, and 4.2 and 5.9 THz across the saddle)", "r²SCAN+rVV10": "1.3e4, 6.3e5, 5.3e7, 6.2e8", "PBEsol": "7.1e4, 2.5e6, 1.4e8, 1.3e9", "RPBE": "4.6e4, 1.8e6, 1.1e8, 1.1e9", "fastest_over_slowest": "5.5, 3.9, 2.7, 2.1"}, "hopping, in any other direction": {"prefactor": "5.4e12, 5.4e12, 5.3e12, 5.3e12 (from vibrations of 3.5, 4.8 and 4.9 THz at the site, and 3.4 and 4.5 THz across the saddle)", "r²SCAN+rVV10": "1.1e-8, 1.5e-4, 8.4e0, 3.6e3", "PBEsol": "1.7e-12, 1.4e-7, 5.7e-2, 7.4e1", "RPBE": "1.3e-7, 1.2e-3, 3.6e1, 1.1e4", "fastest_over_slowest": "8.0e4, 8.3e3, 6.2e2, 1.5e2"}, "exchange with a surface atom": {"prefactor": "3.4e12, 3.3e12, 3.3e12, 3.3e12 (assumed to be that for hopping in the easiest direction, so these rates may be tenfold off or more)", "r²SCAN+rVV10": "2.3e7, 2.5e8, 3.8e9, 1.7e10", "PBEsol": "2.7e8, 1.8e9, 1.6e10, 5.1e10", "RPBE": "9.9e7, 8.0e8, 8.8e9, 3.3e10", "fastest_over_slowest": "12, 7.3, 4.1, 3"}}, "routes_in_r²SCAN+rVV10": {"barrier for hopping, in the easiest direction": "The route runs along the close-packed rows. On the corrected potential the route has 1 move, of 2.8 Å, and advances by (-2.8, 0.0) Å.", "barrier for hopping, in any other direction": "The route runs across the close-packed rows. On the corrected potential the route has 1 move, of 4.0 Å, and advances by (0.0, -4.0) Å.", "barrier for exchange with a surface atom": "On the corrected potential the Al atom that is pushed out ends 5.0 Å from where the adatom was, across the close-packed rows."}, "sites_and_saddles_in_r²SCAN+rVV10": {"lowest site": {"place": "a hollow of the trough", "nearest_neighbours_A": "1 Al at 2.61, 4 Al at 2.69", "height_over_the_clean_slab's_outermost_atom_A": 1.21, "most_displaced_atom_of_the_slab": "Al, by 0.11 Å", "adatom's_Bader_charge_e": -0.05, "adatom's_Hirshfeld_moment_muB": 4.1, "cell's_moment_muB": 3.73, "change_in_the_work_function_eV": -0.06, "atoms_around_the_adatom_A": "Cr 0.00 0.00 0.00; Al 0.00 0.00 -2.61; Al -1.44 -1.97 -1.11; Al -1.44 1.97 -1.11; Al 1.45 1.97 -1.11; Al 1.45 -1.97 -1.11; Al -2.83 0.00 -2.52; Al 2.84 0.00 -2.52"}, "saddle of the hop in the easiest direction": {"energy_over_the_lowest_site_eV": 0.498, "place": "a long bridge, in the trough", "nearest_neighbours_A": "2 Al at 2.53, 2 Al at 2.75", "height_over_the_clean_slab's_outermost_atom_A": 1.11, "most_displaced_atom_of_the_slab": "Al, by 0.32 Å", "adatom's_Bader_charge_e": -0.07, "adatom's_Hirshfeld_moment_muB": 4.12, "cell's_moment_muB": 3.5, "change_in_the_work_function_eV": -0.1, "adatom's_rough_share_of_the_motion_along_the_path": 0.84, "atoms_around_the_adatom_A": "Cr 0.00 0.00 0.00; Al 0.00 -2.31 -1.04; Al 0.00 2.30 -1.04; Al -1.39 0.00 -2.37; Al 1.39 0.00 -2.37; Al -2.80 -1.99 -1.07; Al 2.80 -1.99 -1.07; Al -2.80 1.99 -1.07; Al 2.80 1.99 -1.07"}, "saddle of the hop in another direction": {"energy_over_the_lowest_site_eV": 1.225, "place": "a short bridge, on a row", "nearest_neighbours_A": "2 Al at 2.61", "height_over_the_clean_slab's_outermost_atom_A": 2.19, "most_displaced_atom_of_the_slab": "Al, by 0.15 Å", "adatom's_Hirshfeld_moment_muB": 4.79, "cell's_moment_muB": 4.71, "change_in_the_work_function_eV": -0.29, "adatom's_rough_share_of_the_motion_along_the_path": 0.97, "atoms_around_the_adatom_A": "Cr 0.00 0.00 0.00; Al 1.54 0.00 -2.11; Al -1.54 0.00 -2.11; Al 0.00 -1.94 -3.42; Al 0.00 1.94 -3.43; Al 1.41 3.96 -2.18; Al -1.41 3.96 -2.18; Al 1.41 -3.96 -2.18; Al -1.41 -3.96 -2.18"}, "saddle of the exchange": {"energy_over_the_lowest_site_eV": 0.306, "nearest_neighbours_A": "1 Al at 2.58, 2 Al at 2.66, 1 Al at 2.77, 1 Al at 2.85", "height_over_the_clean_slab's_outermost_atom_A": 0.87, "most_displaced_atom_of_the_slab": "Al, by 1.20 Å, with its neighbours 1 Cr at 2.66, 1 Al at 2.69, 1 Al at 2.72, 1 Al at 2.84, 1 Al at 2.89 Å", "adatom's_Bader_charge_e": 0.04, "adatom's_Hirshfeld_moment_muB": 4.07, "cell's_moment_muB": 3.67, "change_in_the_work_function_eV": 0.03, "adatom's_rough_share_of_the_motion_along_the_path": 0.49, "atoms_around_the_adatom_A": "Cr 0.00 0.00 0.00; Al 0.92 0.44 -2.37; Al -0.61 -2.57 -0.23; Al -0.58 2.46 -0.81; Al 2.16 -1.51 -0.84; Al -1.90 0.40 -2.09; Al 2.23 2.28 -0.82; Al -3.27 -1.62 -0.83; Al -0.54 -1.57 -3.62"}, "end of the exchange": {"nearest_neighbours_A": "2 Al at 2.71, 1 Al at 2.73, 1 Al at 2.74, 1 Al at 2.76, 1 Al at 2.77, 1 Al at 2.80, 1 Al at 2.83", "height_over_the_clean_slab's_outermost_atom_A": -0.03, "most_displaced_atom_of_the_slab": "Al, by 2.85 Å, with its neighbours 1 Al at 2.66, 1 Al at 2.68, 1 Al at 2.72, 1 Al at 2.75, 1 Cr at 2.77 Å", "place": "in the place of the atom that it pushed out", "adatom's_Bader_charge_e": 0.08, "adatom's_Hirshfeld_moment_muB": 3.68, "cell's_moment_muB": 3.7, "change_in_the_work_function_eV": 0.16, "atoms_around_the_adatom_A": "Cr 0.00 0.00 0.00; Al 1.46 -1.86 -1.31; Al -1.40 -1.89 -1.35; Al 0.01 0.12 -2.73; Al -1.40 2.06 -1.15; Al 1.40 2.07 -1.18; Al -1.42 -1.92 1.40; Al -2.79 0.04 0.11; Al 2.83 0.08 0.03; Al 0.08 -3.75 0.15; Al -2.81 0.12 -2.74; Al 2.86 0.14 -2.76; Al 0.01 4.12 0.05"}}, "clean_surface": {"work_function_eV": {"r²SCAN+rVV10": 4.03, "PBEsol": 4.01, "RPBE": 3.91}}, "free_atom": {"moment_muB": {"r²SCAN+rVV10": 6.0, "PBEsol": 6.0, "RPBE": 6.0}}, "notes_on_the_results": {"doubts": ["The search met a structure in which the atom has gone beneath the surface, or displaced or reacted with its atoms, and which is 0.67 eV lower in r²SCAN+rVV10. So any barriers are those of a metastable adatom. In r²SCAN+rVV10 that structure is the exchange's end."]}, "run_times": ["r²SCAN+rVV10 relaxation of a bulk metal in the DFT code (1 atoms): 7 s on 8 vCPUs (AMD EPYC).", "r²SCAN+rVV10 relaxation of a clean slab (84 atoms): 137 s on 16 vCPUs (AMD EPYC).", "search for sites and paths on the learned potential PET-OMat-S v1.0.0 (85 atoms): 71 s on 8 vCPUs (Intel Xeon).", "r²SCAN+rVV10 single points that steer the search in the DFT code, 5 runs (85 atoms): 11 to 27 s each on one H100.", "search for sites and paths on the learned potential PET-OMat-S v1.0.0, corrected to the DFT points so far, 3 runs (85 atoms): 104 to 162 s each on 8 vCPUs (AMD EPYC, Intel Xeon).", "r²SCAN+rVV10 points that settle a minimum, and its search for lower states, in the DFT code, 2 runs (85 atoms): 32 to 35 s each on one H100.", "r²SCAN+rVV10 points that settle a saddle, and its search for lower states, in the DFT code, 3 runs (85 atoms): 33 to 49 s each on one H100.", "r²SCAN+rVV10 single point of a clean slab, with the search for lower states, in the DFT code (84 atoms): 254 s on 16 vCPUs (Intel Xeon 6975P-C).", "r²SCAN+rVV10 states of a free atom in the DFT code (1 atoms): 31 s on 8 vCPUs (AMD EPYC).", "r²SCAN+rVV10 single points for the adatom's vibrations in the DFT code, 3 runs (85 atoms): 30 to 37 s each on one H100.", "PBEsol relaxation of a bulk metal in the DFT code (1 atoms): 5 s on 8 vCPUs (AMD EPYC).", "PBEsol relaxation of a clean slab, 2 runs (84 atoms): 12 to 55 s each on 16 vCPUs (AMD EPYC).", "PBEsol single point of a clean slab, with the search for lower states, in the DFT code (84 atoms): 99 s on 16 vCPUs (AMD EPYC).", "PBEsol states of a free atom in the DFT code (1 atoms): 10 s on 8 vCPUs (AMD EPYC).", "PBEsol points that settle a minimum, and its search for lower states, in the DFT code (85 atoms): 38 s on one H100.", "PBEsol points that settle a saddle, and its search for lower states, in the DFT code, 3 runs (85 atoms): 30 to 39 s each on one H100.", "RPBE relaxation of a bulk metal in the DFT code (1 atoms): 6 s on 8 vCPUs (AMD EPYC).", "RPBE relaxation of a clean slab, 2 runs (84 atoms): 13 to 66 s each on 16 vCPUs (AMD EPYC).", "RPBE single point of a clean slab, with the search for lower states, in the DFT code (84 atoms): 122 s on 16 vCPUs (AMD EPYC).", "RPBE states of a free atom in the DFT code (1 atoms): 10 s on 8 vCPUs (AMD EPYC).", "RPBE points that settle a minimum, and its search for lower states, in the DFT code (85 atoms): 24 s on one H100.", "RPBE points that settle a saddle, and its search for lower states, in the DFT code, 3 runs (85 atoms): 29 to 34 s each on one H100."]}